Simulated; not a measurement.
{"formula": "NaPdUSe3", "space_group": "Cmcm", "property": "Bader charges", "method": {"name": "r²SCAN, with Bader's analysis of the density", "program": "our DFT code", "known_error": "In our tests on over 100 crystals, our DFT code's and VASP's mean charges of an element differed by 0.01 e in the median, and by about 0.3 e at most, in perchlorates, where our DFT code's match a calculation with all the electrons."}, "notes": ["Sites are numbered by element in the order of the structure's list, and are given only where an element's atoms differ by 0.05 e or more.", "A Bader charge is not an oxidation state: in a salt it's usually smaller, and in an alloy it also counts how the atoms share the space.", "Our own script averages the atoms' charges, and gives any maximum of the density on a bond between two like atoms of a non-metal or metalloid to those atoms.", "The values leave out spin–orbit coupling.", "The remaining notes are on the crystal's structure and ground state.", "A partly filled 5f shell has several states in r²SCAN, and a calculation can end in one that is up to 0.1 eV per atom above the lowest, with another gap and another ranking of the magnetic orders.", "The ground state's moments on uranium are the spins alone, without the orbital moments that spin–orbit coupling brings. The real moments on uranium, and their order, may be quite different, or they may vanish.", "r²SCAN puts the filled 5f levels of uranium too high and the empty ones too low, so the real gap may be much wider than r²SCAN's.", "r²SCAN can choose the wrong magnetic order, or give one to a crystal that really has none."], "caution": "The crystal's structure or ground state is in some doubt; see the notes after the results.", "values": {"mean_charges_e": {"Na": 0.88, "Pd": -0.16, "U": 1.93, "Se": -0.88}, "charges_of_unlike_sites_e": {"Se1": -0.84, "Se2": -0.91}, "mean_basin_volumes_Å3": {"Na": 10.5, "Pd": 20.3, "U": 19.8, "Se": 31.4}}, "structure": {"cell": {"a": 4.07, "b": 13.524, "c": 10.53}, "sites": [["Na", "4c", 0, 0.2426, 0.25], ["Pd", "4c", 0, 0.5331, 0.25], ["U", "4a", 0, 0, 0], ["Se", "4c", 0, 0.9192, 0.25], ["Se", "8f", 0, 0.3618, 0.5539]], "relaxed_in": "r²SCAN", "starting_structure": "a calculated one from the Alexandria database"}, "ground_state": {"method": "r²SCAN", "program": "our DFT code", "energy_above_hull_meV_per_atom": 36, "magnetic_order": "antiferromagnetic"}, "notes_on_the_results": {"notes": ["The remaining notes are on the crystal's structure and ground state.", "The ground state's band edges weren't searched for again with spin–orbit coupling, so its gap with that may be too wide."]}, "run_times": {"this_property": ["Our DFT code, r²SCAN single point with Bader charges (24 atoms, 96 k-points, spin-polarised): 17 min on 16 vCPUs (Intel Xeon)."]}}